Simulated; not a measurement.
{"series": "Core levels after a step on amorphous SiO₂ with 4.1 OH per nm²: SiPh(OMe)₃ loses one OMe after another, the first as it arrives from the gas", "what_changes": "the number of ligands already lost", "about": "These values are gathered from the members' own records, and the series may have further members that aren't given here. A pair of members is compared in the methods that have both. The methods disagree on it if two put it in opposite orders, each by more than any stated margin, and it's otherwise too close to tell if one is within that margin. Signs are counted likewise. A percentage is null where the mean size is within the margin. Agreement between methods doesn't show that they're right.", "quantities": [{"quantity": "Si 2p3/2 binding energy from the clean face's vacuum level, in eV", "methods_and_checks": ["Plane-wave PAW DFT in VASP 6.6.1, as the difference of total energies with and without a core hole, corrected on a surface for the hole's periodic images. Each functional takes the same structure, which r²SCAN+rVV10 in our DFT code relaxed, mostly from a learned potential's proposal. Each element's binding energies are tied to one measured line, so the functionals' agreement on their size shows little, and it's their changes between members that test them. The runs have a frozen core, and on our test molecules r²SCAN's 2p shifts of Al, Si, P and S were on average 6 to 7% larger than all-electron PySCF's, by up to 0.6 eV, and some metals' were off by as large a share or more. A small shift whose initial- and final-state parts nearly cancel can be off by a larger one. A member with unlike atoms of an element gives the sort that its note names. Unless the quantity names an element, that atom can be of another element from one member to the next, as the one that binds comes first. Outside metals each face has its own zero, its vacuum level, so a change of binding energy between faces includes that of their potentials, and spectra wouldn't show it as it stands. Members can differ in their site and coverage, and their own records have the known errors."], "members": [{"member": "0", "note": "2p3/2 of Si in C8H11O2Si, bonded to 2 O and C, and to O of the surface; its sort is unchecked against measurements", "r²SCAN": 107.79, "HSE06": 107.85, "PBEsol": 107.64}, {"member": "1", "note": "2p3/2 of Si in C7H8OSi, bonded to O and C, and to 2 O of the surface; its sort is unchecked against measurements", "r²SCAN": 108.08, "HSE06": 108.14, "PBEsol": 107.91}], "agreement": {"margin": 0.1, "all methods": {"on_each_member's_sign": {"agree": 2, "disagree": 0}, "on_each_pair's_order": {"agree": 1, "disagree": 0}}, "HSE06 against r²SCAN": {"on_each_member's_sign": {"agree": 2, "disagree": 0}, "on_each_pair's_order": {"agree": 1, "disagree": 0}, "mean_difference": 0.06, "mean_absolute_difference_as_percent_of_the_mean_size": 0.1, "mean_absolute_difference_in_changes_between_members_as_percent_of_their_mean_size": 0.0}, "PBEsol against r²SCAN": {"on_each_member's_sign": {"agree": 2, "disagree": 0}, "on_each_pair's_order": {"agree": 1, "disagree": 0}, "mean_difference": -0.16, "mean_absolute_difference_as_percent_of_the_mean_size": 0.1, "mean_absolute_difference_in_changes_between_members_as_percent_of_their_mean_size": 6.9}}}, {"quantity": "O 1s binding energy from the clean face's vacuum level, in eV", "methods_and_checks": ["Plane-wave PAW DFT in VASP 6.6.1, as the difference of total energies with and without a core hole, corrected on a surface for the hole's periodic images. Each functional takes the same structure, which r²SCAN+rVV10 in our DFT code relaxed, mostly from a learned potential's proposal. Each element's binding energies are tied to one measured line, so the functionals' agreement on their size shows little, and it's their changes between members that test them. The runs have a frozen core, and on our test molecules r²SCAN's 2p shifts of Al, Si, P and S were on average 6 to 7% larger than all-electron PySCF's, by up to 0.6 eV, and some metals' were off by as large a share or more. A small shift whose initial- and final-state parts nearly cancel can be off by a larger one. A member with unlike atoms of an element gives the sort that its note names. Unless the quantity names an element, that atom can be of another element from one member to the next, as the one that binds comes first. Outside metals each face has its own zero, its vacuum level, so a change of binding energy between faces includes that of their potentials, and spectra wouldn't show it as it stands. Members can differ in their site and coverage, and their own records have the known errors."], "members": [{"member": "0", "note": "1s of O in C8H11O2Si, bonded to C and Si; the mean of 1 at 538.15 and 1 at 538.39 in r²SCAN; its sort is unchecked against measurements", "r²SCAN": 538.27, "HSE06": 538.26, "PBEsol": 538.33}, {"member": "1", "note": "1s of O in C7H8OSi, bonded to C and Si; its sort is unchecked against measurements", "r²SCAN": 538.36, "HSE06": 538.34, "PBEsol": 538.41}], "agreement": {"margin": 0.1, "all methods": {"on_each_member's_sign": {"agree": 2, "disagree": 0}, "on_each_pair's_order": {"agree": 0, "disagree": 0, "too_close_to_tell": 1}}, "HSE06 against r²SCAN": {"on_each_member's_sign": {"agree": 2, "disagree": 0}, "on_each_pair's_order": {"agree": 0, "disagree": 0, "too_close_to_tell": 1}, "mean_difference": -0.015, "mean_absolute_difference_as_percent_of_the_mean_size": 0.0, "mean_absolute_difference_in_changes_between_members_as_percent_of_their_mean_size": null}, "PBEsol against r²SCAN": {"on_each_member's_sign": {"agree": 2, "disagree": 0}, "on_each_pair's_order": {"agree": 0, "disagree": 0, "too_close_to_tell": 1}, "mean_difference": 0.055, "mean_absolute_difference_as_percent_of_the_mean_size": 0.0, "mean_absolute_difference_in_changes_between_members_as_percent_of_their_mean_size": null}}}, {"quantity": "C 1s binding energy from the clean face's vacuum level, in eV", "methods_and_checks": ["Plane-wave PAW DFT in VASP 6.6.1, as the difference of total energies with and without a core hole, corrected on a surface for the hole's periodic images. Each functional takes the same structure, which r²SCAN+rVV10 in our DFT code relaxed, mostly from a learned potential's proposal. Each element's binding energies are tied to one measured line, so the functionals' agreement on their size shows little, and it's their changes between members that test them. The runs have a frozen core, and on our test molecules r²SCAN's 2p shifts of Al, Si, P and S were on average 6 to 7% larger than all-electron PySCF's, by up to 0.6 eV, and some metals' were off by as large a share or more. A small shift whose initial- and final-state parts nearly cancel can be off by a larger one. A member with unlike atoms of an element gives the sort that its note names. Unless the quantity names an element, that atom can be of another element from one member to the next, as the one that binds comes first. Outside metals each face has its own zero, its vacuum level, so a change of binding energy between faces includes that of their potentials, and spectra wouldn't show it as it stands. Members can differ in their site and coverage, and their own records have the known errors."], "members": [{"member": "0", "note": "1s of C in C8H11O2Si, bonded to 2 C and Si; its sort is unchecked against measurements", "r²SCAN": 289.56, "HSE06": 289.63, "PBEsol": 289.68}, {"member": "1", "note": "1s of C in C7H8OSi, bonded to 3 H and O; its sort is unchecked against measurements", "r²SCAN": 292.32, "HSE06": 292.35, "PBEsol": 292.21}], "agreement": {"margin": 0.1, "all methods": {"on_each_member's_sign": {"agree": 2, "disagree": 0}, "on_each_pair's_order": {"agree": 1, "disagree": 0}}, "HSE06 against r²SCAN": {"on_each_member's_sign": {"agree": 2, "disagree": 0}, "on_each_pair's_order": {"agree": 1, "disagree": 0}, "mean_difference": 0.05, "mean_absolute_difference_as_percent_of_the_mean_size": 0.0, "mean_absolute_difference_in_changes_between_members_as_percent_of_their_mean_size": 1.4}, "PBEsol against r²SCAN": {"on_each_member's_sign": {"agree": 2, "disagree": 0}, "on_each_pair's_order": {"agree": 1, "disagree": 0}, "mean_difference": 0.005, "mean_absolute_difference_as_percent_of_the_mean_size": 0.0, "mean_absolute_difference_in_changes_between_members_as_percent_of_their_mean_size": 8.3}}}, {"quantity": "shift from the substrate's own line, of a surface atom that the species has changed, in eV", "methods_and_checks": ["Plane-wave PAW DFT in VASP 6.6.1, as the difference of total energies with and without a core hole, corrected on a surface for the hole's periodic images. Each functional takes the same structure, which r²SCAN+rVV10 in our DFT code relaxed, mostly from a learned potential's proposal. Each element's binding energies are tied to one measured line, so the functionals' agreement on their size shows little, and it's their changes between members that test them. The runs have a frozen core, and on our test molecules r²SCAN's 2p shifts of Al, Si, P and S were on average 6 to 7% larger than all-electron PySCF's, by up to 0.6 eV, and some metals' were off by as large a share or more. A small shift whose initial- and final-state parts nearly cancel can be off by a larger one. A member with unlike atoms of an element gives the sort that its note names. Unless the quantity names an element, that atom can be of another element from one member to the next, as the one that binds comes first. Outside metals each face has its own zero, its vacuum level, so a change of binding energy between faces includes that of their potentials, and spectra wouldn't show it as it stands. Members can differ in their site and coverage, and their own records have the known errors."], "members": [{"member": "0", "note": "1s of surface O bonded to Si, and to Si of the species; its sort is unchecked against measurements", "r²SCAN": 0.08, "HSE06": 0.09, "PBEsol": 0.13}, {"member": "1", "note": "1s of surface O bonded to Si, and to Si of the species; its sort is unchecked against measurements", "r²SCAN": -0.08, "HSE06": -0.06, "PBEsol": -0.05}], "agreement": {"margin": 0.1, "all methods": {"on_each_member's_sign": {"agree": 0, "disagree": 0, "too_close_to_tell": 2}, "on_each_pair's_order": {"agree": 1, "disagree": 0}}, "HSE06 against r²SCAN": {"on_each_member's_sign": {"agree": 0, "disagree": 0, "too_close_to_tell": 2}, "on_each_pair's_order": {"agree": 1, "disagree": 0}, "mean_difference": 0.015, "mean_absolute_difference_as_percent_of_the_mean_size": null, "mean_absolute_difference_in_changes_between_members_as_percent_of_their_mean_size": 6.3}, "PBEsol against r²SCAN": {"on_each_member's_sign": {"agree": 0, "disagree": 0, "too_close_to_tell": 2}, "on_each_pair's_order": {"agree": 1, "disagree": 0}, "mean_difference": 0.04, "mean_absolute_difference_as_percent_of_the_mean_size": null, "mean_absolute_difference_in_changes_between_members_as_percent_of_their_mean_size": 12.5}}}]}